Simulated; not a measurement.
{"formula": "Ni2Pd", "space_group": "Immm", "property": "relaxed structure and formation energy", "method": {"name": "r²SCAN", "program": "dft", "known_error": "On magnetic metals in our tests, it missed measured formation enthalpies by 0.08 eV per atom and volumes by 2% on average. Its competing phases and elements may have used one too. Put on one zero, their energies agreed within 0.13 meV per atom in nine of ten, but about one magnetic run in fifty ended in another state."}, "notes": ["A learned potential took the relaxation's first steps, and DFT finished it. No distortion of lower symmetry was looked for, except any that an order of spins or orbitals brings, so the crystal may be unstable against one.", "The hull is built from a list of measured and predicted phases of these elements, in the same method. Most of those were relaxed by a learned potential and then loosely by DFT, which in a few left the potential's cell as it was.", "In our tests the cohesive energies of 22 transition metals missed by 0.4 eV per atom on average, and a compound carries its elements' errors in proportion.", "The states at the Fermi level are averaged over about 0.1 eV.", "The formation energy is relative to ferromagnetic fcc Ni and fcc Pd (ferromagnetic in r²SCAN, unlike the real metal; the moments lower it by about 10 meV per atom).", "r²SCAN can give a metal moments that are too large, or that the real one lacks, and can choose the wrong order."], "structure": {"cell": {"a": 2.626, "b": 3.529, "c": 7.862}, "sites": [["Ni", "4i", 0, 0, 0.3257], ["Pd", "2a", 0, 0, 0]], "relaxed_in": "r²SCAN", "before_relaxation": {"source": "a calculated one from the Alexandria database", "space_group": "Immm", "cell": {"a": 2.646, "b": 3.59, "c": 7.921}, "sites": [["Ni", "4i", 0, 0, 0.3267], ["Pd", "2a", 0, 0, 0]]}}, "values": {"formation_energy_eV_per_atom": 0.045, "energy_above_hull_meV_per_atom": 55, "cohesive_energy_eV_per_atom": 4.42, "band_gap_eV": 0.0, "states_at_fermi_level_per_eV_per_atom": 1.31, "unenhanced_sommerfeld_coefficient_mJ_per_K2_per_mol_of_atoms": 3.1, "density_g_per_cm3": 10.2, "volume_Å3_per_atom": 12.15, "magnetic_order": "ferromagnetic", "kind_of_order_is_decided_in_this_method": true, "net_moment_μB_per_formula_unit": 1.94, "dimensions_of_bonding": 3, "is_polar": false, "nearest_neighbours_Å": {"Ni–Ni": 2.5, "Ni–Pd": 2.56}, "neighbours": {"Ni": "7 Ni (4 at 2.50, 2 at 2.63 and 1 at 2.74 Å) and 5 Pd (1 at 2.56 and 4 at 2.59 Å) [cuboctahedron]", "Pd": "10 Ni (2 at 2.56 and 8 at 2.59 Å) and 2 Pd at 2.63 Å [cuboctahedron]"}, "lowest_mixture_of_other_formulas": [{"formula": "Ni", "share_of_atoms": 0.556}, {"formula": "NiPd3", "space_group": "P4/mmm", "share_of_atoms": 0.444, "formation_energy_eV_per_atom": -0.023, "structure_is_by_analogy": true}], "energy_above_that_mixture_meV_per_atom": 55}, "notes_on_the_results": {"notes": ["Another structure of this formula, one from Alexandria in space group I4/mmm, lies 9 meV per atom below the crystal. That structure has a formation energy of 0.036 eV per atom and 12.1 Å³ per atom, and is listed with 3 atoms in its primitive cell. On its own mesh of k-points, that structure's gap is zero in r²SCAN."]}, "run_times": {"relaxation_and_ground_state": ["The learned potential PET-OMat, first guess at the structure, which DFT may not use (3 atoms): 8 s on 4 vCPUs (Intel Xeon).", "r²SCAN single point, 13 runs: from 6 s (3 atoms, 1,024 k-points, light settings) to 32 s (6 atoms, 1,200 k-points, spin-polarised) on 4 vCPUs (AMD EPYC), summing to 3.1 min.", "r²SCAN relaxation (3 atoms, 1,125 k-points, spin-polarised, 5 steps): 16 s on 4 vCPUs (AMD EPYC).", "r²SCAN relaxation, 4 runs (spin-polarised): from 14 s (6 atoms, 576 k-points, 6 steps) to 27 s (3 atoms, 6,000 k-points, 6 steps) on 16 vCPUs (AMD EPYC), summing to 71 s.", "r²SCAN single point, 2 runs (spin-polarised, light settings): 25 s (6 atoms, 480 k-points) and 46 s (3 atoms, 1,024 k-points) on 4 vCPUs (AMD EPYC).", "r²SCAN single point with band energies (3 atoms, 6,000 k-points, bands at 915 k-points, spin-polarised): 17 s on 16 vCPUs (AMD EPYC).", "Together these used 42 vCPU-minutes."]}}